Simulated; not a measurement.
{"formula": "NaCa2GaF8", "space_group": "Cmmm", "property": "orbital make-up of the electronic states", "method": {"name": "r²SCAN, with Löwdin's projections of the states", "program": "our DFT code", "known_error": "In our tests on 61 crystals, our DFT code and VASP agreed within 0.05 eV on a centre and 1 point on a share nine times in ten, but another choice of orbitals often changes a share by 10 to 60% of itself, and typically moves a centre by 0.1 eV, or by 0.3 for an early metal's d and 0.7 for a metal's p."}, "notes": ["Our DFT code projects the states on free atoms' orbitals, made orthogonal by Löwdin's method, and our own script averages over energy, so counts and shares are approximate.", "A shell's centre is the mean energy of the middle 80% of its filled states, over all its element's atoms, and its marks are the means around their 10% and 90% points. Its count includes its share of the bonds, so a formally empty shell has one too.", "What a shell has below the lowest energy that is counted, as in the 2s bands of N, O and F, is left out, so its count can be short.", "Energies are from the valence-band top, and states are counted down to −12 eV, or −17 for Ga 4s. A shell may have gaps between its marks, so its centre is a mean and needn't be a level. Weight in a distant band can pull a mark far out, and the centre too.", "The shares of the highest filled and the lowest empty state are means over any states that are degenerate with them. Those within 0.3 eV can differ, since a flatter band nearby can outweigh that state.", "The empty d shell of Ca is projected on for the shares, and not for the counts.", "The d shell of Ca is wide enough to take in part of the neighbours' states, so its weight in the filled states can be too high.", "The remaining notes are on the crystal's structure and ground state.", "The gap of a halide in r²SCAN is typically 25 to 35% too narrow, by our tests."], "caution": "Some of these results are doubtful; see the notes after them.", "structure": {"cell": {"a": 6.955, "b": 7.047, "c": 6.918}, "sites": [["Na", "2a", 0, 0, 0], ["Ca", "4l", 0, 0.5, 0.2512], ["Ga", "2d", 0, 0, 0.5], ["F", "4g", 0.3074, 0, 0], ["F", "4h", 0.2775, 0, 0.5], ["F", "8n", 0, 0.183, 0.3002]], "relaxed_in": "r²SCAN", "starting_structure": "a calculated one from the Alexandria database"}, "values": {"filled_shells": {"Ga 4s": {"electrons_per_atom": 0.4, "centre_eV": -4.64, "lower_mark_eV": -4.7, "upper_mark_eV": -4.6}, "Ga 4p": {"electrons_per_atom": 0.5, "centre_eV": -2.78, "lower_mark_eV": -3.0, "upper_mark_eV": -1.8}, "F 2p": {"electrons_per_atom": 5.7, "centre_eV": -1.07, "lower_mark_eV": -2.8, "upper_mark_eV": -0.2}}, "shares_within_0.3_eV_of_the_valence_band_top_percent": {"F 2p": 98, "Ca 3d": 1, "the rest": 1}, "shares_within_0.3_eV_of_the_conduction_band_bottom_percent": {"Ga 4s": 19, "F 2p": 6, "Ca 3d": 1, "the rest": 75}, "shares_of_the_highest_filled_state_percent": {"F 2p": 98, "Ca 3d": 1}, "shares_of_the_lowest_empty_state_percent": {"Ga 4s": 17, "F 2p": 4, "Ca 3d": 1, "the rest": 78}}, "ground_state": {"method": "r²SCAN", "program": "our DFT code", "energy_above_hull_meV_per_atom": 47, "magnetic_order": "none"}, "notes_on_the_results": {"notes": ["The rest of the states lies in shells that aren't named, such as most elements' outer s, or in no orbital, as between the atoms. At the conduction-band bottom it is so large that the named shells are a poor description. Most metals' empty p shells aren't projected on, so their neighbours' counts and shares take in part of that weight."]}, "run_times": {"this_property": ["Our DFT code, r²SCAN single point with density of states, 2 runs (12 atoms, 100 k-points, 968-point k-mesh for the density of states): 15 to 17 s each on 16 vCPUs (Intel Xeon).", "Of these, the runs added for the analysis of the shells (methods run: r²SCAN) used 4.0 vCPU-minutes.", "Of these, the runs added for the analysis of the band edges (methods run: r²SCAN) used 4.5 vCPU-minutes.", "A calculation may also rest on runs that weren't added for it."]}}